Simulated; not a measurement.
{"formula": "C9H11N3O2S", "space_group": "P-1", "property": "band gap", "method": {"name": "HSE06, without phonons or spin–orbit coupling, but for the values that name the coupling", "program": "dft", "known_error": ""}, "notes": ["HSE06's band edges were sought on its k-mesh, at points where the ground state's bands lie at or near their edges, and where its own levels pointed to a narrower gap. So a place that symmetry doesn't fix is usually taken from those bands, and is only rough.", "Coordinates of k are in the reciprocal axes of the conventional cell."], "structure": {"cell": {"a": 4.545, "b": 8.441, "c": 13.547, "alpha": 77.07, "beta": 85.88, "gamma": 75.25}, "sites": [["C", "2i", 0.0615, 0.3208, 0.1638], ["C", "2i", 0.0836, 0.0244, 0.2041], ["C", "2i", 0.1171, 0.953, 0.8729], ["C", "2i", 0.1388, 0.6566, 0.9134], ["C", "2i", 0.1483, 0.2361, 0.8264], ["C", "2i", 0.1756, 0.1612, 0.2232], ["C", "2i", 0.2162, 0.6984, 0.5553], ["C", "2i", 0.2273, 0.7924, 0.9328], ["C", "2i", 0.383, 0.129, 0.3055], ["H", "2i", 0.0972, 0.7103, 0.1715], ["H", "2i", 0.1344, 0.4258, 0.1784], ["H", "2i", 0.167, 0.902, 0.2523], ["H", "2i", 0.2212, 0.2228, 0.7493], ["H", "2i", 0.2316, 0.5333, 0.9597], ["H", "2i", 0.2667, 0.3162, 0.8517], ["H", "2i", 0.2302, 0.4507, 0.5748], ["H", "2i", 0.2455, 0.9341, 0.5607], ["H", "2i", 0.458, 0.5045, 0.6562], ["H", "2i", 0.4504, -0.0006, 0.3484], ["H", "2i", 0.4874, 0.8668, 0.0084], ["O", "2i", 0.226, 0.0773, 0.8953], ["O", "2i", 0.4201, 0.7663, 0.0096], ["N", "2i", 0.2985, 0.5382, 0.6021], ["N", "2i", 0.323, 0.8085, 0.5915], ["N", "2i", 0.4831, 0.2448, 0.3295], ["S", "2i", 0.0094, 0.2312, 0.5479]], "relaxed_in": "r²SCAN+rVV10", "starting_structure": "a measured one from the Crystallography Open Database"}, "values": {"band_gap_eV": 3.27, "gap_type": "indirect", "valence_top_at": "zone-boundary point k = (0.5, 0.5, 0.5)", "conduction_bottom_at": "zone-boundary point k = (0.5, 0, 0.5)", "least_direct_gap_eV": 3.31, "least_direct_gap_at": "near k = (0.5, 0.2, 0.5)", "band_gap_with_spin_orbit_eV": 3.27}, "ground_state": {"method": "r²SCAN+rVV10", "program": "dft", "energy_above_hull_meV_per_atom": 239, "band_gap_eV": 2.54, "magnetic_order": "none"}, "notes_on_the_results": {"notes": ["Spin–orbit coupling doesn't change the gap in r²SCAN on this structure, and so is taken not to change HSE06's.", "The remaining notes are on the crystal's structure and ground state.", "Its volume ends 5% smaller than in the measured structure from which it began. The calculation leaves out thermal and zero-point expansion."]}, "run_times": {"this_property": ["HSE06 single point with band energies (52 atoms, 24 k-points, bands at 7 k-points): 73 s on 32 vCPUs (Intel Xeon).", "r²SCAN single point, 2 runs (52 atoms): 6 s (24 k-points) and 35 s (96 k-points) on 16 vCPUs (Intel Xeon).", "r²SCAN single point with band energies, 3 runs (52 atoms, 24 k-points): from 17 s (bands at 45 k-points) to 50 s (bands at 125 k-points) on 16 vCPUs (Intel Xeon), summing to 93 s.", "r²SCAN+SOC single point with band energies (52 atoms, 24 k-points, with a search for the band edges over many further k-points): 35 s on 16 vCPUs (Intel Xeon).", "Together these used 84 vCPU-minutes.", "Of these, the runs added for a study of the band edges with spin–orbit coupling (methods run: r²SCAN, r²SCAN+SOC) used 45 vCPU-minutes.", "A calculation may also rest on runs that weren't added for it."]}}